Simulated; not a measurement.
{"series": "Binding of C₃H₂O₄²⁻, to give Ga(III) with n × malonate, at a net charge of +3 − 2n", "what_changes": "the number of ligands, n", "about": "These values are gathered from the members' own records, and the series may have further members that aren't given here. A pair of members is compared in the methods that have both. The methods disagree on it if two put it in opposite orders, each by more than any stated margin, and it's otherwise too close to tell if one is within that margin. Signs are counted likewise. A percentage is null where the mean size is within the margin. Agreement between methods doesn't show that they're right.", "quantities": [{"quantity": "log₁₀ K of binding, with 12 outer waters", "methods_and_checks": ["Single points in def2-TZVPD and SMD water, with any CCSD(T) in a local approximation (DLPNO) and near its basis limit, on B3LYP-D4's structures and vibrations of the lowest forms that a learned potential proposed, at 25 °C. Any CCSD(T) has ωB97M-V's outer waters. All methods share their arrangements, which scatter by about 6 kJ/mol a solute, so small differences between members may be chance. Against 553 binding constants that were measured, or follow from measured constants, ωB97M-V's values with 12 outer waters were 2.5 powers of ten off on average (50% of their mean size), with a mean error of +1.8. The other methods' average misses were: PBE0-D3(BJ) 3.3, r²SCAN-D4 2.9, CCSD(T) 2.5 (on 131). Between like-charged cases that differ only in the ion or the ligand, the 2741 changes were off by 67% of their measured mean size, and 92% of the 1754 of a power of ten or more had the right sign. Within one oxidation state, the 2708 changes were off by 67% of their measured mean size, and 92% of the 1736 of a power of ten or more had the right sign. The check of ωB97M-V, whose marks were 2 powers of ten, 50% and 85%, was missed."], "members": [{"member": "n = 1", "note": "[Ga(H₂O)₆]³⁺ + C₃H₂O₄²⁻ ⇌ [Ga(C₃H₂O₄)(H₂O)₄]⁺ + 2 H₂O.", "ωB97M-V": 10.8, "PBE0-D3(BJ)": 12.6, "r²SCAN-D4": 11.6, "CCSD(T)": 13.9}, {"member": "n = 2", "note": "[Ga(C₃H₂O₄)(H₂O)₄]⁺ + C₃H₂O₄²⁻ ⇌ [Ga(C₃H₂O₄)₂(H₂O)₂]⁻ + 2 H₂O.", "ωB97M-V": 8.6, "PBE0-D3(BJ)": 8.4, "r²SCAN-D4": 7.6}, {"member": "n = 3", "note": "[Ga(C₃H₂O₄)₂(H₂O)₂]⁻ + C₃H₂O₄²⁻ ⇌ [Ga(C₃H₂O₄)₃]³⁻ + 2 H₂O.", "ωB97M-V": -1.6, "PBE0-D3(BJ)": -1.3, "r²SCAN-D4": -3.3}], "agreement": {"margin": 0.5, "all methods": {"on_each_member's_sign": {"agree": 3, "disagree": 0}, "on_each_pair's_order": {"agree": 3, "disagree": 0}}, "PBE0-D3(BJ) against ωB97M-V": {"on_each_member's_sign": {"agree": 3, "disagree": 0}, "on_each_pair's_order": {"agree": 3, "disagree": 0}, "mean_difference": 0.633, "mean_absolute_difference_as_percent_of_the_mean_size": 11.0, "mean_absolute_difference_in_changes_between_members_as_percent_of_their_mean_size": 16.1}, "r²SCAN-D4 against ωB97M-V": {"on_each_member's_sign": {"agree": 3, "disagree": 0}, "on_each_pair's_order": {"agree": 3, "disagree": 0}, "mean_difference": -0.633, "mean_absolute_difference_as_percent_of_the_mean_size": 16.7, "mean_absolute_difference_in_changes_between_members_as_percent_of_their_mean_size": 20.2}}}, {"quantity": "log₁₀ K of binding, with no outer waters", "methods_and_checks": ["Single points in def2-TZVPD and SMD water, with any CCSD(T) in a local approximation (DLPNO) and near its basis limit, on B3LYP-D4's structures and vibrations of the lowest forms that a learned potential proposed, at 25 °C. Each species' form was chosen by ωB97M-V, allowing for outer waters, and so needn't be its lowest without them, or in another method. Against 553 binding constants that were measured, or follow from measured constants, ωB97M-V's values with no outer waters were 9.3 powers of ten off on average (185% of their mean size), with a mean error of +9.3. The other methods' average misses were: PBE0-D3(BJ) 10.0, r²SCAN-D4 10.1, LC-ωPBE-D3(BJ) 10.4, CCSD(T) 9.1 (on 188). Between like-charged cases that differ only in the ion or the ligand, the 2741 changes were off by 121% of their measured mean size, and 93% of the 1754 of a power of ten or more had the right sign. Within one oxidation state, the 2708 changes were off by 120% of their measured mean size, and 93% of the 1736 of a power of ten or more had the right sign. The check of ωB97M-V, whose marks were 2 powers of ten, 50% and 85%, was missed."], "members": [{"member": "n = 1", "note": "[Ga(H₂O)₆]³⁺ + C₃H₂O₄²⁻ ⇌ [Ga(C₃H₂O₄)(H₂O)₄]⁺ + 2 H₂O.", "ωB97M-V": 24.9, "PBE0-D3(BJ)": 25.2, "r²SCAN-D4": 25.1, "LC-ωPBE-D3(BJ)": 25.3, "CCSD(T)": 28.0}, {"member": "n = 2", "note": "[Ga(C₃H₂O₄)(H₂O)₄]⁺ + C₃H₂O₄²⁻ ⇌ [Ga(C₃H₂O₄)₂(H₂O)₂]⁻ + 2 H₂O.", "ωB97M-V": 20.4, "PBE0-D3(BJ)": 20.3, "r²SCAN-D4": 20.4, "LC-ωPBE-D3(BJ)": 20.7}, {"member": "n = 3", "note": "[Ga(C₃H₂O₄)₂(H₂O)₂]⁻ + C₃H₂O₄²⁻ ⇌ [Ga(C₃H₂O₄)₃]³⁻ + 2 H₂O.", "ωB97M-V": 12.5, "PBE0-D3(BJ)": 12.1, "r²SCAN-D4": 12.4, "LC-ωPBE-D3(BJ)": 12.6}], "agreement": {"margin": 0.5, "all methods": {"on_each_member's_sign": {"agree": 3, "disagree": 0}, "on_each_pair's_order": {"agree": 3, "disagree": 0}}, "PBE0-D3(BJ) against ωB97M-V": {"on_each_member's_sign": {"agree": 3, "disagree": 0}, "on_each_pair's_order": {"agree": 3, "disagree": 0}, "mean_difference": -0.0667, "mean_absolute_difference_as_percent_of_the_mean_size": 1.4, "mean_absolute_difference_in_changes_between_members_as_percent_of_their_mean_size": 5.6}, "r²SCAN-D4 against ωB97M-V": {"on_each_member's_sign": {"agree": 3, "disagree": 0}, "on_each_pair's_order": {"agree": 3, "disagree": 0}, "mean_difference": 0.0333, "mean_absolute_difference_as_percent_of_the_mean_size": 0.5, "mean_absolute_difference_in_changes_between_members_as_percent_of_their_mean_size": 2.4}, "LC-ωPBE-D3(BJ) against ωB97M-V": {"on_each_member's_sign": {"agree": 3, "disagree": 0}, "on_each_pair's_order": {"agree": 3, "disagree": 0}, "mean_difference": 0.267, "mean_absolute_difference_as_percent_of_the_mean_size": 1.4, "mean_absolute_difference_in_changes_between_members_as_percent_of_their_mean_size": 2.4}}}, {"quantity": "the product's shortest bond from the centre to that ligand, in Å", "methods_and_checks": ["B3LYP-D4 in C-PCM water, with no outer waters. Each species' form was chosen by ωB97M-V, allowing for outer waters, and so needn't be its lowest without them, or in another method."], "members": [{"member": "n = 1", "note": "In [Ga(C₃H₂O₄)(H₂O)₄]⁺.", "B3LYP-D4": 1.914}, {"member": "n = 2", "note": "In [Ga(C₃H₂O₄)₂(H₂O)₂]⁻.", "B3LYP-D4": 1.941}, {"member": "n = 3", "note": "In [Ga(C₃H₂O₄)₃]³⁻.", "B3LYP-D4": 1.982}]}]}